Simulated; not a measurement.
{"formula": "Ca3MnI8", "space_group": "R-3m", "property": "relaxed structure and formation energy", "method": {"name": "r²SCAN+U+rVV10 (U = 1.7 eV on Mn)", "program": "our DFT code", "known_error": "On oxides and halides with a U in our tests, it missed measured formation enthalpies by 0.03 eV per atom and volumes by 2% on average. Its competing phases and elements may have used any of our builds. Put on one zero, their energies agreed within 0.13 meV per atom in nine of ten, but about one magnetic run in fifty ended in another state."}, "notes": ["A learned potential took the relaxation's first steps, and DFT finished it. No distortion of lower symmetry was looked for, except any that an order of spins or orbitals brings, so the crystal may be unstable against one.", "The values with spin–orbit coupling rest on a further run, with no atom moved and the spins started along c. All the others leave it out. In our tests on six compounds, our DFT code and VASP differed by 0.01 eV per atom on average in the coupling's effect on the formation energy.", "The hull is built from a list of measured and predicted phases of these elements, in the same method. Most of those were relaxed by a learned potential and then loosely by DFT, which in a few left the potential's cell as it was.", "The energies of the metals with a U, and of O₂, F₂ and Cl₂, each have a shift that is fitted to measured formation enthalpies.", "A label such as I1 counts that element's sites, in the structure's order.", "The formation energy is relative to fcc Ca, Mn's fitted energy and solid I₂.", "Its gap is called direct or indirect in the zone of the magnetic cell, which is twice as large as the crystal's primitive cell and folds its bands.", "In our tests on five chlorides and bromides, the gap in r²SCAN with a U was up to 1.5 eV too narrow.", "With spin–orbit coupling a gap in r²SCAN+U+rVV10 is usually too narrow, so it needn't be nearer the real one than the gap without.", "r²SCAN+U+rVV10 can choose the wrong magnetic order, or give one to a crystal that really has none."], "caution": "Some of these results are doubtful; see the notes after them.", "values": {"formation_energy_eV_per_atom": -1.586, "energy_above_hull_meV_per_atom": 12, "band_gap_eV": 3.3, "gap_is_direct": true, "least_direct_gap_eV": 3.3, "density_g_per_cm3": 4.24, "volume_Å3_per_atom": 38.88, "magnetic_order": "antiferromagnetic", "kind_of_order_is_decided_in_this_method": true, "net_moment_μB_per_formula_unit": 0.0, "formation_energy_with_spin_orbit_eV_per_atom": -1.568, "band_gap_with_spin_orbit_eV": 3.14, "dimensions_of_bonding": 2, "is_polar": false, "nearest_neighbours_Å": {"Mn–I": 2.96, "Ca–I": 3.1}, "neighbours": {"Ca": "6 I (2 at 3.10 and 4 at 3.12 Å) [CaI₆ octahedron, angles 85 to 95°]", "Mn": "6 I at 2.96 Å [MnI₆ octahedron]", "I1": "3 Ca at 3.10 Å", "I2": "1 Mn at 2.96 Å and 2 Ca at 3.12 Å"}, "lowest_mixture_of_other_formulas": [{"formula": "CaI2", "space_group": "P-3m1", "share_of_atoms": 0.75, "formation_energy_eV_per_atom": -1.849, "structure_is_from": "the Materials Project"}, {"formula": "MnI2", "space_group": "P-3m1", "share_of_atoms": 0.25, "formation_energy_eV_per_atom": -0.848, "structure_is_from": "the Materials Project"}], "energy_above_that_mixture_meV_per_atom": 12}, "structure": {"cell": {"a": 8.782, "c": 20.956}, "sites": [["Ca", "9d", 0.5, 0, 0.5], ["Mn", "3b", 0, 0, 0.5], ["I", "6c", 0, 0, 0.252], ["I", "18h", 0.1581, 0.8419, 0.5824]], "relaxed_in": "r²SCAN+U+rVV10 (U = 1.7 eV on Mn)", "before_relaxation": {"source": "a calculated one from the Alexandria database", "space_group": "C2/m", "cell": {"a": 15.41, "b": 8.899, "c": 9.32, "beta": 123.98}, "sites": [["Ca", "2a", 0, 0, 0], ["Ca", "4e", 0.25, 0.25, 0], ["Mn", "2b", 0, 0.5, 0], ["I", "4i", 0.2453, 0, 0.2328], ["I", "4i", 0.2687, 0, 0.7785], ["I", "8j", 0.0033, 0.2653, 0.7783]]}}, "notes_on_the_results": {"notes": ["The crystal's relaxation began in space group C2/m with 12 atoms in the primitive cell, and ended within 0.03 Å of the higher symmetry of space group R-3m.", "Through its 6 I, Ca shares edges with 4 Ca and 2 Mn. Through its 6 I, Mn shares edges with 6 Ca.", "The strongest bonds, judged by their lengths, form layers, and the shortest contact between those is I–I at 4.22 Å.", "No other structure of this formula was found to lie lower.", "The spins lie 8.6 Å or more apart and hardly couple, so they would be paramagnetic at all but the lowest temperatures.", "Occupations of the d shells' natural orbitals, out of 1 for each spin, with U = 1.7 eV on Mn: Mn, majority 1.00 × 5 and minority 0.10 × 2, 0.02 × 3.", "Its band edges weren't searched for again with spin–orbit coupling, so its gap with that may be too wide."]}, "run_times": {"relaxation_and_ground_state": ["The learned potential PET-OMat, first guess at the structure, which DFT may not use (12 atoms): 8 s on 4 vCPUs (AMD EPYC).", "Our DFT code, r²SCAN+U+rVV10 single point, 3 runs (12 atoms, spin-polarised): from 23 s (24 k-points, light settings) to 76 s (24 k-points) on 4 vCPUs (Intel Xeon), summing to 2.1 min.", "Our DFT code, r²SCAN+U+rVV10 single point, 10 runs (spin-polarised, light settings): from 9 s (12 atoms, 48 k-points) to 40 s (24 atoms, 18 k-points) on 16 vCPUs, summing to 4.0 min.", "Our DFT code, r²SCAN+U+rVV10 relaxation, 5 runs (spin-polarised): from 18 s (12 atoms, 96 k-points, 2 steps) to 47 s (24 atoms, 48 k-points, 2 steps) on 16 vCPUs (Intel Xeon), summing to 2.5 min.", "Our DFT code, r²SCAN+U+rVV10 single point with band energies, 3 runs (24 atoms, spin-polarised): from 46 s (8 k-points, bands at 13 k-points) to 2.4 min (48 k-points, bands at 49 k-points) on 16 vCPUs (Intel Xeon), summing to 4.3 min.", "Our DFT code, r²SCAN+U+rVV10+SOC single point with band energies (24 atoms, 8 k-points, bands at 13 k-points): 2.1 min on 16 vCPUs (Intel Xeon).", "Together these used 3.6 vCPU-hours."]}}